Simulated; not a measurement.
{"formula": "Y3Rh4In4", "space_group": "Immm", "property": "plasma frequency and Fermi velocity", "method": {"name": "r²SCAN", "program": "The DFT code and BoltzTraP2 26.3.1", "known_error": "In our tests on 28 metals, its plasma frequencies missed the measured ones by 13% in the median and were mostly too high, most of all in the magnets Fe and FeSn, at 1.7 and 2.6 times the measured."}, "notes": ["BoltzTraP2 interpolated the bands from 1151 irreducible k-points. The sums over the Fermi surface are at 300 K, without spin–orbit coupling. The plasma frequency is Drude's, unscreened. All electrons are taken to have one mean free path λ, which isn't calculated. Correlations that make electrons heavier are left out."], "values": {"plasma_frequency_eV": 3.24, "rms_fermi_velocity_1e5_m_per_s": 4.14, "resistivity_times_mean_free_path_1e-16_ohm_m2": 20.5, "lowest_plasma_frequency_eV": 2.63, "highest_plasma_frequency_eV": 4.04, "resistivity_times_mean_free_path_along_best_axis_1e-16_ohm_m2": 13.3, "resistivity_times_mean_free_path_along_worst_axis_1e-16_ohm_m2": 29.8}, "structure": {"cell": {"a": 4.078, "b": 7.898, "c": 14.382}, "sites": [["Y", "2a", 0, 0, 0], ["Y", "4j", 0.5, 0, 0.3817], ["Rh", "4h", 0, 0.1741, 0.5], ["Rh", "4i", 0, 0, 0.2318], ["In", "8l", 0, 0.3063, 0.3313]], "relaxed_in": "r²SCAN", "starting_structure": "a calculated one from the Alexandria database"}, "ground_state": {"method": "r²SCAN", "program": "dft", "energy_above_hull_meV_per_atom": 98, "magnetic_order": "none"}, "notes_on_the_results": {"notes": ["The plasma frequency is 4.04 eV along a, 2.87 along c and 2.63 along b, with a root mean square of 3.24. On their own k-mesh, these sums have 0.49 states per eV and atom at the Fermi level.", "The resistivity times λ is 13.3 × 10⁻¹⁶ Ω m² along a, 26.7 along c and 29.8 along b, with a harmonic mean of 20.5."]}, "run_times": {"this_property": ["r²SCAN single point with band energies, 7 runs (11 atoms, 225 k-points): from 12 s (bands at 77 k-points) to 1.8 min (bands at 1,151 k-points) on 16 vCPUs (Intel Xeon), summing to 4.8 min.", "BoltzTraP2, band interpolation and Boltzmann transport, 4 runs (11 atoms, 8 bands): from 4 s (77 irreducible k-points) to 10 s (1,151 irreducible k-points) on 4 vCPUs (AMD EPYC), summing to 23 s.", "Together these used 78 vCPU-minutes."]}}